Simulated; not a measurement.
{"material": "amorphous SiO₂/largely crystalline HfO₂ with an oxide layer of 75% Ba and 25% Mg", "family": "dipole layers between amorphous silica and largely crystalline hafnia", "design": {"dopant": "Ba", "codopant": "Mg", "share": 25}, "added_cations_1e14_per_cm2": {"Ba": 5.44, "Mg": 1.81}, "method": "Learned potentials made this structure. NEP89 quenched the two films, and PET-MAD relaxed them, and then, with every mass set to 25 u, melted the middle of the stack at 5000 K, held it at 3200 K for 4.5 ps, cooled it to 1400 K in 9 ps and then to 100 K, and relaxed it. r²SCAN at 500 eV (PAW, Γ point, dipole correction) then relaxed it for up to 12 steps, towards 0.12 eV/Å. Atoms tagged 0 stayed where the potentials put them, and those tagged 2 moved as one body. The undoped stacks' and crystalline oxides' values were calculated beforehand in the DFT code, with the same PAW files. A threshold shift is the vacuum step of a blank, which is the same stack with a layer of HfO₂, less this stack's.", "check_against_measurements": "This method missed its check: for six elements, differences between mean shifts were 0.32 V off, where 0.25 was allowed and predicting no change gives 0.44. That supports a large change's direction, and not its size. The other quantities are unchecked. No measured shift was compared for Ba.", "limits": "There is no silicon channel, gate metal or fixed charge, and the layer was put at the interface by hand. The potentials have no explicit long-range electrostatics. PET-MAD's energies favour large dipoles more than r²SCAN's do, so it probably exaggerates differences between layers. The slab's free faces can set its gap. The melt's height is fixed by an assumed volume for each oxide, which the added thickness mostly repeats.", "note": "This is one small glass. Its step scatters from glass to glass by 0.6 to 1.2 V, depending on the layer, so only the mean of many is a prediction. A state's shares are as the DFT code divides it among the atoms, and another division would give other shares.", "zero_of_the_shifts": "The blank only adds HfO₂ to HfO₂, which should shift nothing, yet its vacuum step lies 0.26 ± 0.05 V from that of the stack with no layer, for an unknown cause. So the zero of these shifts is unsure by about that much, and those from the blank were mostly more negative than the measured ones.", "threshold_shift_of_all_cells_V": {"mean": -1.314, "standard_error": 0.082, "cells": 126, "mean_from_the_stack_with_no_layer": -1.048}, "r2SCAN": {"vacuum_step_hafnia_less_silica_eV": 0.781, "slab_gap_eV": 3.01, "highest_filled_state_shares": {"Si": 0.0, "O": 0.94, "Hf": 0.05, "Mg": 0.0, "Ba": 0.0}, "lowest_empty_state_shares": {"Si": 0.21, "O": 0.72, "Hf": 0.01, "Mg": 0.01, "Ba": 0.06}, "threshold_shift_V": -2.699, "largest_force_left_eV_per_angstrom": 0.114, "dopants": {"Ba": {"effective_coordination_number": 5.65, "oxygen_bond_angstrom": 2.692, "share_of_its_oxygens_on_Si": 0.52, "share_of_its_oxygens_on_Hf": 0.59}, "Mg": {"effective_coordination_number": 4.32, "oxygen_bond_angstrom": 1.989, "share_of_its_oxygens_on_Si": 0.33, "share_of_its_oxygens_on_Hf": 0.78}}, "Si_O_Si_bridges": 43, "oxygens_on_one_Si": 10, "O_O_bonds": 0}, "structure_from_the_learned_potentials": {"cell_angstrom": [10.5, 10.5, 29.0], "elements": "Si Si O O Si O Si O O O O O Si O O O Si O O O O Si O O Si O O O O O Si O O O O O O Si O O Si O O O Si O O O O O O Si O Si O O O Si O Si Si O Si Si Si Si Si O Si O Si O O O O Hf O Hf O O Hf O O Hf Hf Hf O Hf Hf O Hf O O O O O O O O Hf Hf O O O Hf Hf O Hf O O O O O Hf O O Hf Hf O O O Hf O O O O O Hf O O O Hf Hf O O O O Hf Hf Hf O O O O O O Mg O Ba Ba Mg O O O O Ba Ba O Ba Ba", "tags": "1110110010101001010011110011100110001110111001110010000001111010000001102221222211111211211112222121222122122211211222111121112111222122112121211111111111111111", "positions_angstrom": [[9.36, 7.227, 11.424], [1.741, 3.471, 12.92], [9.212, 7.799, 9.886], [8.092, 8.083, 7.611], [0.242, 2.908, 8.881], [6.89, 5.986, 14.044], [3.524, 4.917, 7.636], [3.116, 3.634, 6.692], [1.906, 9.303, 10.367], [4.098, 6.416, 5.145], [4.154, 3.344, 11.154], [0.769, 2.7, 5.715], [1.578, 8.719, 11.896], [2.774, 8.664, 6.114], [2.64, 6.227, 7.277], [7.732, 1.188, 9.413], [5.498, 5.743, 5.777], [1.371, 2.176, 12.124], [1.29, 6.825, 5.189], [4.812, 10.078, 5.709], [4.403, 8.617, 10.253], [3.323, 4.671, 10.788], [2.043, 4.709, 11.796], [3.71, 0.656, 10.573], [6.309, 0.128, 5.903], [5.06, 5.32, 7.283], [5.621, 7.757, 12.379], [4.232, 6.002, 11.042], [3.125, 4.617, 9.176], [6.863, 2.955, 7.346], [2.055, 2.389, 6.672], [5.277, 2.113, 9.188], [8.73, 1.216, 11.901], [10.346, 6.828, 7.53], [1.585, 2.335, 8.23], [8.13, 5.674, 8.624], [8.149, 3.466, 10.388], [3.804, 2.598, 14.949], [3.201, 3.448, 16.219], [6.619, 6.899, 5.721], [8.71, 1.916, 10.478], [10.217, 1.8, 9.913], [8.223, 7.809, 12.42], [3.594, 10.123, 8.144], [2.75, 7.057, 5.884], [10.493, 4.393, 9.544], [9.033, 5.652, 11.246], [6.891, 8.677, 14.508], [6.418, 1.572, 5.144], [9.166, 7.465, 5.289], [3.224, 3.482, 13.686], [3.431, 10.082, 6.537], [10.021, 4.987, 5.778], [7.791, 7.989, 6.003], [2.642, 0.963, 6.174], [6.151, 4.342, 5.169], [6.517, 0.387, 7.488], [4.276, 7.532, 11.512], [0.353, 7.626, 11.864], [3.348, 9.82, 9.751], [4.748, 1.912, 10.733], [9.66, 3.036, 7.699], [8.927, 4.791, 9.865], [9.029, 7.041, 8.45], [10.364, 6.546, 5.919], [6.956, 3.012, 5.713], [6.589, 1.735, 8.373], [8.534, 3.008, 5.316], [9.867, 3.431, 6.124], [0.688, 3.837, 14.131], [6.873, 7.46, 13.487], [7.341, 9.453, 5.45], [6.004, 7.452, 23.85], [8.396, 9.201, 21.843], [3.196, 0.451, 23.798], [2.349, 2.752, 17.98], [5.675, 2.202, 22.039], [9.813, 0.448, 22.328], [6.003, 0.452, 23.851], [3.147, 9.202, 21.841], [0.23, 0.147, 18.272], [0.617, 3.926, 17.14], [0.67, 6.73, 17.241], [5.465, 2.211, 19.709], [2.994, 9.823, 19.8], [7.148, 9.201, 23.428], [3.808, 9.262, 18.096], [8.707, 2.27, 19.613], [4.562, 7.452, 22.324], [1.347, 8.976, 19.034], [10.18, 2.696, 15.82], [0.537, 9.463, 16.554], [4.364, 2.238, 18.109], [5.675, 5.701, 22.038], [3.146, 2.203, 21.841], [0.754, 0.448, 23.854], [3.146, 5.705, 21.842], [7.086, 3.528, 19.402], [8.444, 3.952, 23.802], [7.711, 5.802, 19.784], [1.9, 5.699, 23.429], [6.004, 3.953, 23.852], [0.424, 9.2, 22.041], [3.247, 1.068, 14.869], [7.149, 5.701, 23.429], [1.899, 2.199, 23.428], [7.056, 7.643, 20.057], [7.148, 2.2, 23.429], [0.754, 3.95, 23.856], [3.195, 3.951, 23.797], [9.231, 9.29, 18.349], [2.74, 8.756, 15.497], [8.396, 2.202, 21.844], [2.154, 8.153, 17.336], [6.662, 9.058, 17.917], [3.196, 7.452, 23.8], [9.812, 7.449, 22.329], [4.563, 3.952, 22.324], [4.584, 0.459, 20.283], [2.07, 4.529, 19.107], [4.536, 3.923, 20.28], [3.779, 5.671, 19.542], [0.424, 5.699, 22.042], [8.591, 5.524, 17.98], [9.468, 1.797, 17.795], [10.422, 1.055, 14.59], [0.423, 2.2, 22.044], [1.576, 10.45, 15.118], [1.943, 1.04, 19.214], [1.348, 1.368, 16.754], [0.756, 7.449, 23.853], [1.901, 9.198, 23.428], [9.812, 3.949, 22.33], [9.669, 0.515, 20.174], [8.445, 7.452, 23.803], [8.445, 0.45, 23.801], [7.087, 0.926, 19.516], [7.785, 9.475, 19.584], [4.563, 0.453, 22.326], [0.077, 5.419, 18.679], [5.674, 9.202, 22.038], [5.73, 5.837, 18.797], [8.396, 5.703, 21.844], [9.717, 3.966, 20.11], [8.415, 3.278, 15.401], [5.403, 2.567, 14.995], [5.379, 7.847, 18.717], [5.899, 1.52, 11.744], [2.178, 5.602, 15.337], [6.882, 9.824, 11.188], [0.043, 0.971, 12.664], [4.089, 7.569, 20.222], [9.702, 6.741, 19.975], [1.181, 9.83, 12.984], [3.377, 6.568, 17.722], [5.325, 10.233, 16.085], [7.097, 3.453, 13.233], [2.929, 7.902, 12.335], [8.736, 7.842, 16.458], [6.46, 4.256, 16.775]]}, "structure_after_r2SCAN": {"cell_angstrom": [10.5, 10.5, 29.0], "elements": "Si Si O O Si O Si O O O O O Si O O O Si O O O O Si O O Si O O O O O Si O O O O O O Si O O Si O O O Si O O O O O O Si O Si O O O Si O Si Si O Si Si Si Si Si O Si O Si O O O O Hf O Hf O O Hf O O Hf Hf Hf O Hf Hf O Hf O O O O O O O O Hf Hf O O O Hf Hf O Hf O O O O O Hf O O Hf Hf O O O Hf O O O O O Hf O O O Hf Hf O O O O Hf Hf Hf O O O O O O Mg O Ba Ba Mg O O O O Ba Ba O Ba Ba", "tags": "1110110010101001010011110011100110001110111001110010000001111010000001102221222211111211211112222121222122122211211222111121112111222122112121211111111111111111", "positions_angstrom": [[9.429, 7.253, 11.408], [1.774, 3.718, 12.804], [9.277, 7.79, 9.865], [8.092, 8.083, 7.611], [0.247, 2.902, 8.886], [7.006, 6.185, 14.206], [3.524, 4.917, 7.636], [3.116, 3.634, 6.692], [1.97, 9.347, 10.327], [4.098, 6.416, 5.145], [4.199, 3.517, 11.076], [0.769, 2.7, 5.715], [1.639, 8.803, 11.865], [2.774, 8.664, 6.114], [2.64, 6.227, 7.277], [7.688, 1.181, 9.452], [5.498, 5.743, 5.777], [1.407, 2.425, 11.989], [1.29, 6.825, 5.189], [4.812, 10.078, 5.709], [4.513, 8.808, 10.317], [3.338, 4.817, 10.709], [2.051, 4.946, 11.67], [3.688, 0.806, 10.552], [6.309, 0.128, 5.903], [5.06, 5.32, 7.283], [5.677, 7.672, 12.357], [4.24, 6.166, 10.815], [3.071, 4.614, 9.13], [6.863, 2.955, 7.346], [2.055, 2.389, 6.672], [5.272, 2.168, 9.151], [8.764, 1.33, 11.926], [10.346, 6.828, 7.53], [1.585, 2.335, 8.23], [8.13, 5.674, 8.624], [8.161, 3.491, 10.34], [3.962, 2.934, 14.749], [3.392, 3.785, 16.023], [6.619, 6.899, 5.721], [8.691, 1.935, 10.465], [10.192, 1.777, 9.882], [8.292, 7.804, 12.405], [3.594, 10.123, 8.144], [2.75, 7.057, 5.884], [10.514, 4.391, 9.526], [9.1, 5.667, 11.234], [6.929, 8.961, 14.248], [6.418, 1.572, 5.144], [9.166, 7.465, 5.289], [3.279, 3.772, 13.512], [3.431, 10.082, 6.537], [10.021, 4.987, 5.778], [7.791, 7.989, 6.003], [2.642, 0.963, 6.174], [6.151, 4.342, 5.169], [6.517, 0.387, 7.488], [4.337, 7.626, 11.468], [0.405, 7.713, 11.856], [3.401, 9.928, 9.768], [4.746, 2.057, 10.708], [9.66, 3.036, 7.699], [8.958, 4.808, 9.855], [9.029, 7.041, 8.45], [10.364, 6.546, 5.919], [6.956, 3.012, 5.713], [6.589, 1.735, 8.373], [8.534, 3.008, 5.316], [9.867, 3.431, 6.124], [0.737, 4.114, 13.992], [6.946, 7.571, 13.473], [7.341, 9.453, 5.45], [6.281, 7.899, 23.647], [8.673, 9.648, 21.639], [3.473, 0.898, 23.594], [2.606, 3.119, 17.819], [5.952, 2.649, 21.836], [10.09, 0.895, 22.125], [6.28, 0.899, 23.647], [3.424, 9.65, 21.637], [0.528, 0.5, 18.153], [0.82, 4.269, 16.951], [0.913, 7.1, 17.022], [5.731, 2.645, 19.529], [3.344, 10.142, 19.6], [7.424, 9.648, 23.224], [4.119, 9.596, 17.853], [8.968, 2.687, 19.428], [4.839, 7.899, 22.12], [1.674, 9.333, 18.852], [10.343, 2.964, 15.723], [0.78, 9.81, 16.419], [4.639, 2.666, 17.914], [5.952, 6.148, 21.835], [3.423, 2.65, 21.638], [1.031, 0.895, 23.65], [3.423, 6.152, 21.638], [7.36, 3.961, 19.224], [8.721, 4.4, 23.599], [7.984, 6.207, 19.591], [2.176, 6.146, 23.225], [6.28, 4.4, 23.648], [0.701, 9.647, 21.837], [3.445, 1.395, 14.665], [7.426, 6.148, 23.225], [2.176, 2.646, 23.225], [7.333, 8.065, 19.85], [7.425, 2.648, 23.225], [1.031, 4.397, 23.653], [3.472, 4.398, 23.593], [9.538, 9.64, 18.262], [2.959, 9.104, 15.286], [8.673, 2.65, 21.64], [2.43, 8.501, 17.136], [6.978, 9.498, 17.713], [3.473, 7.899, 23.596], [10.088, 7.896, 22.125], [4.84, 4.4, 22.121], [4.854, 0.878, 20.065], [2.342, 4.918, 18.887], [4.807, 4.366, 20.069], [4.039, 6.094, 19.334], [0.701, 6.146, 21.838], [8.835, 5.915, 17.767], [9.718, 2.118, 17.619], [10.579, 1.322, 14.466], [0.7, 2.647, 21.84], [1.776, 10.779, 14.978], [2.253, 1.401, 19.019], [1.6, 1.709, 16.582], [1.032, 7.896, 23.65], [2.177, 9.645, 23.224], [10.089, 4.396, 22.126], [9.958, 0.95, 19.988], [8.722, 7.899, 23.6], [8.722, 0.897, 23.598], [7.358, 1.356, 19.337], [8.059, 9.905, 19.428], [4.84, 0.9, 22.122], [0.322, 5.791, 18.476], [5.951, 9.649, 21.834], [5.987, 6.269, 18.601], [8.673, 6.151, 21.64], [9.989, 4.377, 19.898], [8.56, 3.502, 15.299], [5.559, 2.935, 14.768], [5.71, 8.263, 18.519], [5.896, 1.733, 11.738], [2.274, 5.891, 15.183], [6.85, 10.026, 11.639], [0.15, 1.148, 12.559], [4.348, 8.03, 19.985], [9.972, 7.125, 19.738], [1.26, 9.982, 12.88], [3.611, 6.895, 17.481], [5.549, 10.681, 15.98], [7.327, 3.698, 13.161], [2.988, 7.975, 12.307], [9.012, 8.256, 16.347], [6.622, 4.683, 16.602]]}, "run_times": ["melt and quench of 2 cells with the learned potential PET-MAD, 64 runs (160 atoms): 1,938 to 5,224 s each on 4 vCPUs (AMD EPYC, Intel Xeon).", "r²SCAN relaxation, 127 runs (160 atoms): 118 to 1,087 s each on 16 vCPUs (AMD EPYC, Intel Xeon).", "HSE06 single point, 4 runs (160 atoms): 480 to 941 s each on 16 vCPUs (AMD EPYC, Intel Xeon)."]}